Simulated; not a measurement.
{"formula": "K3Be2PaO6", "space_group": "P-3m1", "property": "spin–orbit splittings at the band edges", "method": {"name": "r²SCAN with spin–orbit coupling", "program": "dft", "known_error": "In our tests on 11 semiconductors with no atom heavier than tellurium, r²SCAN's split-off energies were typically 5% under the measured ones (in Carrier and Wei, arXiv:cond-mat/0403409), while its gaps are usually too narrow, and its spin splittings have had only one test against measurement (Sakano et al., arXiv:1205.3005)."}, "notes": ["The bands, and so the gap, were made self-consistent with spin–orbit coupling, with no atom moved.", "The crystal has an inversion, which with time reversal keeps every level twofold, so no band's spins are split.", "The remaining notes are on the crystal's structure and ground state.", "Few compounds of Pa have been made, so a missing competing phase is likelier than usual.", "Where empty 5f levels set the gap, that in r²SCAN can be far narrower than a hybrid functional's, and we haven't tested it against measurement."], "values": {"r²SCAN_gap_without_the_coupling_eV": 3.46, "r²SCAN_gap_with_the_coupling_eV": 3.45, "valence_top_at": "Γ", "conduction_bottom_at": "A", "valence_spin_splitting_meV": 0, "valence_spin_splitting_coefficient_α_eV_Å": 0, "conduction_spin_splitting_meV": 0, "conduction_spin_splitting_coefficient_α_eV_Å": 0}, "structure": {"cell": {"a": 5.685, "c": 6.906}, "sites": [["K", "1a", 0, 0, 0], ["K", "2d", "1/3", "2/3", 0.2614], ["Be", "2d", "1/3", "2/3", 0.6965], ["Pa", "1b", 0, 0, 0.5], ["O", "6i", 0.1766, 0.8234, 0.692]], "relaxed_in": "r²SCAN", "starting_structure": "a calculated one from the Alexandria database"}, "ground_state": {"method": "r²SCAN", "program": "dft", "energy_above_hull_meV_per_atom": 54, "magnetic_order": "none"}, "notes_on_the_results": {"notes": ["Without the coupling, neither edge is a threefold level that lies clear of the other bands, so no split-off energy is given."]}, "run_times": {"this_property": ["r²SCAN+SOC single point with band energies (12 atoms, 4×4×4 k-mesh, with a search for the band edges over many further k-points): 5 s on 16 vCPUs (AMD EPYC)."]}}